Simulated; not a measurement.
{"material": "amorphous Be₀.₆Zr₀.₄O₁.₄ on GaN", "family": "amorphous insulators on GaN and silicon carbide", "design": {"channel": "GaN", "host": "Be", "guest": "Zr", "share": 0.4, "nitrogen": 0}, "what": "one periodic stack of amorphous Be₀.₆Zr₀.₄O₁.₄ and GaN(0001), with two interfaces", "formula": "Be32Ga120Zr21H18N120O83", "method": "Quenched from the melt with the learned potential PET-MAD, and partly relaxed in r²SCAN with the channel's inner planes held. The barriers use this stack's line-up, HSE06 edges for the channel, and dielectric-dependent PBE0 edges for the vibrating glass. The channel is two mirrored halves, whose backs are capped with hydrogen and face each other across a gap.", "check_against_measurements": {"summary": "Barriers for holes were compared with 18 photoemission values from three groups, mostly of simple oxides on GaN. A change of insulator within one group's values was 0.63 eV off, against 1.03 eV for predicting no change, but among the metal oxides alone it was hardly better than predicting no change. Barriers for electrons failed the same check (1.6 eV off, no better than no change), and oxynitrides, the interface's own dipole and the other properties are unchecked.", "properties": {"barrier for holes": {"bar": "missed, with an error in a change of 0.63 eV, where 0.5 was allowed and predicting no change gives 1.03", "least_change_taken_as_resolved": "0.65 eV"}}, "failed": {"barrier for electrons": "an error in a change of 1.63 eV, against a bar of 0.50 and 1.60 for predicting no change"}}, "known_limit": "Against 12 measured cases on GaN and SiC, ten of this method's conduction edges were within about 0.8 eV, as often high as low. MgO's was about 3 eV too low, and that of an oxide of Al and Ti 1.5 eV too high. So a change in the barrier for electrons between insulators was no better than predicting none.", "caveats": ["By our own rule, a cell is partly crystallised if its cations' strongest Bragg peak is over half a perfect crystal's. Glassy ones have 0.15 to 0.4 of it, and some lie between.", "The hybrid's gaps of these glasses can miss those of real films by about 2 eV either way. Silica's is 9.9 eV against a measured 8.9 (Afanas'ev and Stesmans, 2000), and MgO's barriers on GaN are 2.3 eV for holes and 0.1 for electrons, against a measured 1.2 and 2.8 (Supardan and colleagues, 2019)."], "quench_ps": 14.4, "partly_crystallised": false, "strongest_bragg_peak_of_the_cations": 0.166, "barriers_ev": {"electrons": 2.268, "holes": 1.026}, "r2scan_gap_at_one_k_point_ev": 2.362, "largest_force_left_ev_angstrom": 0.052, "structure_from_learned_potential": {"lattice_angstrom": [[9.567, 5.524, 0.0], [-9.567, 5.524, 0.0], [0.0, 0.0, 45.224]], "sites_fractional": [["Ga", 0.996, 0.5029, 0.6176], ["Ga", 0.1645, 0.8346, 0.6193], ["Ga", 0.9879, 0.9976, 0.6229], ["Ga", 0.1643, 0.3327, 0.6201], ["Ga", 0.3315, 0.6625, 0.6192], ["Ga", 0.3242, 0.162, 0.6212], ["Ga", 0.4956, 0.4971, 0.619], ["Ga", 0.6631, 0.8376, 0.6188], ["Ga", 0.4918, 0.9973, 0.6201], ["Ga", 0.6576, 0.3328, 0.62], ["Ga", 0.826, 0.6689, 0.6215], ["Ga", 0.827, 0.1685, 0.6172], ["N", 0.1663, 0.6675, 0.606], ["N", 0.3286, 1.0, 0.6054], ["N", 0.1574, 0.1611, 0.6073], ["N", 0.3306, 0.498, 0.6046], ["N", 0.495, 0.8331, 0.6056], ["N", 0.4906, 0.3278, 0.6059], ["N", 0.6617, 0.6685, 0.6066], ["N", 0.8282, 0.0018, 0.6047], ["N", 0.6573, 0.1661, 0.6059], ["N", 0.8253, 0.5013, 0.606], ["N", 0.9951, 0.8339, 0.6072], ["N", 0.9979, 0.3355, 0.6059], ["Ga", 0.1674, 0.6674, 0.5627], ["Ga", 0.333, 0.0005, 0.5628], ["Ga", 0.1653, 0.1654, 0.5638], ["Ga", 0.3331, 0.4997, 0.5624], ["Ga", 0.4995, 0.8335, 0.5627], ["Ga", 0.4984, 0.332, 0.5629], ["Ga", 0.6663, 0.6669, 0.5631], ["Ga", 0.8336, 0.9999, 0.5624], ["Ga", 0.6647, 0.1664, 0.5627], ["Ga", 0.8316, 0.5004, 0.5629], ["Ga", 0.9992, 0.8339, 0.5636], ["Ga", 0.0006, 0.3337, 0.5626], ["N", 0.0, 0.5, 0.5488], ["N", 0.1667, 0.8333, 0.5488], ["N", 0.0, 0.0, 0.5488], ["N", 0.1667, 0.3333, 0.5488], ["N", 0.3333, 0.6667, 0.5488], ["N", 0.3333, 0.1667, 0.5488], ["N", 0.5, 0.5, 0.5488], ["N", 0.6667, 0.8333, 0.5488], ["N", 0.5, 0.0, 0.5488], ["N", 0.6667, 0.3333, 0.5488], ["N", 0.8333, 0.6667, 0.5488], ["N", 0.8333, 0.1667, 0.5488], ["Ga", 0.0, 0.5, 0.5056], ["Ga", 0.1667, 0.8333, 0.5056], ["Ga", 0.0, 0.0, 0.5056], ["Ga", 0.1667, 0.3333, 0.5056], ["Ga", 0.3333, 0.6667, 0.5056], ["Ga", 0.3333, 0.1667, 0.5056], ["Ga", 0.5, 0.5, 0.5056], ["Ga", 0.6667, 0.8333, 0.5056], ["Ga", 0.5, 0.0, 0.5056], ["Ga", 0.6667, 0.3333, 0.5056], ["Ga", 0.8333, 0.6667, 0.5056], ["Ga", 0.8333, 0.1667, 0.5056], ["N", 0.1667, 0.6667, 0.4914], ["N", 0.3333, 1.0, 0.4914], ["N", 0.1667, 0.1667, 0.4914], ["N", 0.3333, 0.5, 0.4914], ["N", 0.5, 0.8333, 0.4914], ["N", 0.5, 0.3333, 0.4914], ["N", 0.6667, 0.6667, 0.4914], ["N", 0.8333, 1.0, 0.4914], ["N", 0.6667, 0.1667, 0.4914], ["N", 0.8333, 0.5, 0.4914], ["N", 0.0, 0.8333, 0.4914], ["N", 1.0, 0.3333, 0.4914], ["Ga", 0.1667, 0.6667, 0.4481], ["Ga", 0.3333, 1.0, 0.4481], ["Ga", 0.1667, 0.1667, 0.4481], ["Ga", 0.3333, 0.5, 0.4481], ["Ga", 0.5, 0.8333, 0.4481], ["Ga", 0.5, 0.3333, 0.4481], ["Ga", 0.6667, 0.6667, 0.4481], ["Ga", 0.8333, 1.0, 0.4481], ["Ga", 0.6667, 0.1667, 0.4481], ["Ga", 0.8333, 0.5, 0.4481], ["Ga", 0.0, 0.8333, 0.4481], ["Ga", 1.0, 0.3333, 0.4481], ["N", 0.0, 0.5, 0.434], ["N", 0.1667, 0.8333, 0.434], ["N", 0.0, 0.0, 0.434], ["N", 0.1667, 0.3333, 0.434], ["N", 0.3333, 0.6667, 0.434], ["N", 0.3333, 0.1667, 0.434], ["N", 0.5, 0.5, 0.434], ["N", 0.6667, 0.8333, 0.434], ["N", 0.5, 0.0, 0.434], ["N", 0.6667, 0.3333, 0.434], ["N", 0.8333, 0.6667, 0.434], ["N", 0.8333, 0.1667, 0.434], ["Ga", 0.0, 0.5, 0.3907], ["Ga", 0.1667, 0.8333, 0.3907], ["Ga", 0.0, 0.0, 0.3907], ["Ga", 0.1667, 0.3333, 0.3907], ["Ga", 0.3333, 0.6667, 0.3907], ["Ga", 0.3333, 0.1667, 0.3907], ["Ga", 0.5, 0.5, 0.3907], ["Ga", 0.6667, 0.8333, 0.3907], ["Ga", 0.5, 0.0, 0.3907], ["Ga", 0.6667, 0.3333, 0.3907], ["Ga", 0.8333, 0.6667, 0.3907], ["Ga", 0.8333, 0.1667, 0.3907], ["N", 0.1667, 0.6667, 0.3765], ["N", 0.3333, 1.0, 0.3765], ["N", 0.1667, 0.1667, 0.3765], ["N", 0.3333, 0.5, 0.3765], ["N", 0.5, 0.8333, 0.3765], ["N", 0.5, 0.3333, 0.3765], ["N", 0.6667, 0.6667, 0.3765], ["N", 0.8333, 1.0, 0.3765], ["N", 0.6667, 0.1667, 0.3765], ["N", 0.8333, 0.5, 0.3765], ["N", 0.0, 0.8333, 0.3765], ["N", 1.0, 0.3333, 0.3765], ["H", 0.3333, 1.0, 0.354], ["H", 0.1667, 0.1667, 0.354], ["H", 0.3333, 0.5, 0.354], ["H", 0.5, 0.8333, 0.354], ["H", 0.6667, 0.6667, 0.354], ["H", 0.6667, 0.1667, 0.354], ["H", 0.8333, 0.5, 0.354], ["H", 0.0, 0.8333, 0.354], ["H", 1.0, 0.3333, 0.354], ["Ga", 0.0029, 0.5004, 0.9985], ["Ga", 0.1649, 0.8361, 0.9989], ["Ga", 0.0097, 0.0132, 0.9999], ["Ga", 0.1788, 0.3401, 0.0005], ["Ga", 0.3371, 0.6667, 0.0015], ["Ga", 0.3377, 0.1677, 0.999], ["Ga", 0.5105, 0.5063, 0.9998], ["Ga", 0.6735, 0.8331, 0.002], ["Ga", 0.5063, 0.9971, 0.0], ["Ga", 0.6771, 0.3393, 0.9995], ["Ga", 0.8402, 0.6756, 0.0003], ["Ga", 0.8399, 0.1672, 0.9993], ["N", 0.1689, 0.6697, 0.0126], ["N", 0.3387, 0.9997, 0.0123], ["N", 0.1774, 0.1733, 0.0153], ["N", 0.344, 0.5052, 0.0153], ["N", 0.5044, 0.8331, 0.0154], ["N", 0.5052, 0.3343, 0.0127], ["N", 0.6732, 0.6684, 0.0158], ["N", 0.8378, 0.0021, 0.0143], ["N", 0.6721, 0.169, 0.013], ["N", 0.8405, 0.5074, 0.0139], ["N", 0.0051, 0.8431, 0.0146], ["N", 0.0063, 0.3344, 0.0132], ["Ga", 0.1665, 0.6671, 0.0567], ["Ga", 0.3339, 0.9999, 0.0567], ["Ga", 0.1681, 0.1674, 0.0577], ["Ga", 0.3351, 0.5005, 0.0578], ["Ga", 0.5005, 0.8332, 0.058], ["Ga", 0.5004, 0.3333, 0.0567], ["Ga", 0.6674, 0.6665, 0.0581], ["Ga", 0.8342, 0.0005, 0.0575], ["Ga", 0.6675, 0.1671, 0.0569], ["Ga", 0.8345, 0.5014, 0.0571], ["Ga", 0.0005, 0.8348, 0.0574], ["Ga", 0.001, 0.3335, 0.0569], ["N", 0.0, 0.5, 0.0716], ["N", 0.1667, 0.8333, 0.0716], ["N", 0.0, 0.0, 0.0716], ["N", 0.1667, 0.3333, 0.0716], ["N", 0.3333, 0.6667, 0.0716], ["N", 0.3333, 0.1667, 0.0716], ["N", 0.5, 0.5, 0.0716], ["N", 0.6667, 0.8333, 0.0716], ["N", 0.5, 0.0, 0.0716], ["N", 0.6667, 0.3333, 0.0716], ["N", 0.8333, 0.6667, 0.0716], ["N", 0.8333, 0.1667, 0.0716], ["Ga", 0.0, 0.5, 0.1149], ["Ga", 0.1667, 0.8333, 0.1149], ["Ga", 0.0, 0.0, 0.1149], ["Ga", 0.1667, 0.3333, 0.1149], ["Ga", 0.3333, 0.6667, 0.1149], ["Ga", 0.3333, 0.1667, 0.1149], ["Ga", 0.5, 0.5, 0.1149], ["Ga", 0.6667, 0.8333, 0.1149], ["Ga", 0.5, 0.0, 0.1149], ["Ga", 0.6667, 0.3333, 0.1149], ["Ga", 0.8333, 0.6667, 0.1149], ["Ga", 0.8333, 0.1667, 0.1149], ["N", 0.1667, 0.6667, 0.129], ["N", 0.3333, 1.0, 0.129], ["N", 0.1667, 0.1667, 0.129], ["N", 0.3333, 0.5, 0.129], ["N", 0.5, 0.8333, 0.129], ["N", 0.5, 0.3333, 0.129], ["N", 0.6667, 0.6667, 0.129], ["N", 0.8333, 1.0, 0.129], ["N", 0.6667, 0.1667, 0.129], ["N", 0.8333, 0.5, 0.129], ["N", 0.0, 0.8333, 0.129], ["N", 1.0, 0.3333, 0.129], ["Ga", 0.1667, 0.6667, 0.1723], ["Ga", 0.3333, 1.0, 0.1723], ["Ga", 0.1667, 0.1667, 0.1723], ["Ga", 0.3333, 0.5, 0.1723], ["Ga", 0.5, 0.8333, 0.1723], ["Ga", 0.5, 0.3333, 0.1723], ["Ga", 0.6667, 0.6667, 0.1723], ["Ga", 0.8333, 1.0, 0.1723], ["Ga", 0.6667, 0.1667, 0.1723], ["Ga", 0.8333, 0.5, 0.1723], ["Ga", 0.0, 0.8333, 0.1723], ["Ga", 1.0, 0.3333, 0.1723], ["N", 0.0, 0.5, 0.1864], ["N", 0.1667, 0.8333, 0.1864], ["N", 0.0, 0.0, 0.1864], ["N", 0.1667, 0.3333, 0.1864], ["N", 0.3333, 0.6667, 0.1864], ["N", 0.3333, 0.1667, 0.1864], ["N", 0.5, 0.5, 0.1864], ["N", 0.6667, 0.8333, 0.1864], ["N", 0.5, 0.0, 0.1864], ["N", 0.6667, 0.3333, 0.1864], ["N", 0.8333, 0.6667, 0.1864], ["N", 0.8333, 0.1667, 0.1864], ["Ga", 0.0, 0.5, 0.2297], ["Ga", 0.1667, 0.8333, 0.2297], ["Ga", 0.0, 0.0, 0.2297], ["Ga", 0.1667, 0.3333, 0.2297], ["Ga", 0.3333, 0.6667, 0.2297], ["Ga", 0.3333, 0.1667, 0.2297], ["Ga", 0.5, 0.5, 0.2297], ["Ga", 0.6667, 0.8333, 0.2297], ["Ga", 0.5, 0.0, 0.2297], ["Ga", 0.6667, 0.3333, 0.2297], ["Ga", 0.8333, 0.6667, 0.2297], ["Ga", 0.8333, 0.1667, 0.2297], ["N", 0.1667, 0.6667, 0.2439], ["N", 0.3333, 1.0, 0.2439], ["N", 0.1667, 0.1667, 0.2439], ["N", 0.3333, 0.5, 0.2439], ["N", 0.5, 0.8333, 0.2439], ["N", 0.5, 0.3333, 0.2439], ["N", 0.6667, 0.6667, 0.2439], ["N", 0.8333, 1.0, 0.2439], ["N", 0.6667, 0.1667, 0.2439], ["N", 0.8333, 0.5, 0.2439], ["N", 0.0, 0.8333, 0.2439], ["N", 1.0, 0.3333, 0.2439], ["H", 0.3333, 1.0, 0.2664], ["H", 0.1667, 0.1667, 0.2664], ["H", 0.3333, 0.5, 0.2664], ["H", 0.5, 0.8333, 0.2664], ["H", 0.6667, 0.6667, 0.2664], ["H", 0.6667, 0.1667, 0.2664], ["H", 0.8333, 0.5, 0.2664], ["H", 0.0, 0.8333, 0.2664], ["H", 1.0, 0.3333, 0.2664], ["Be", 0.7901, 0.7132, 0.7623], ["Zr", 0.7887, 0.0846, 0.8245], ["Be", 0.19, 0.2105, 0.9494], ["O", 0.2108, 0.5869, 0.8628], ["Be", 0.7614, 0.83, 0.814], ["O", 0.4502, 0.9589, 0.6606], ["O", 0.8303, 0.5035, 0.7066], ["O", 0.2387, 0.2021, 0.8212], ["O", 0.0491, 0.7626, 0.8134], ["O", 0.8185, 0.1421, 0.9574], ["O", 0.9843, 0.4774, 0.9587], ["O", 0.9304, 0.9928, 0.6615], ["O", 0.2117, 0.3586, 0.6587], ["Be", 0.1105, 0.0383, 0.8291], ["Be", 0.2752, 0.5241, 0.7743], ["Be", 0.9583, 0.6529, 0.8857], ["Be", 0.9816, 0.8292, 0.7921], ["O", 0.9489, 0.4755, 0.8292], ["O", 0.8037, 0.0166, 0.7051], ["O", 0.3939, 0.5353, 0.9149], ["Zr", 0.5868, 0.0313, 0.8795], ["O", 0.1175, 0.7603, 0.8715], ["Be", 0.0333, 0.792, 0.7342], ["O", 0.0203, 0.228, 0.7665], ["Be", 0.697, 0.6972, 0.9481], ["O", 0.3804, 0.0518, 0.8045], ["O", 0.7915, 0.7177, 0.8002], ["O", 0.6535, 0.3433, 0.6614], ["Be", 0.2955, 0.6046, 0.8316], ["O", 0.4729, 0.14, 0.8708], ["O", 0.3894, 0.8419, 0.8812], ["O", 0.9727, 0.7883, 0.9079], ["O", 0.7954, 0.1821, 0.8638], ["O", 0.4462, 0.6372, 0.8424], ["Be", 0.5331, 0.5289, 0.9192], ["Be", 0.2294, 0.9931, 0.9432], ["Zr", 0.2922, 0.1739, 0.7049], ["O", 0.8123, 0.1715, 0.658], ["O", 0.4777, 0.8908, 0.7248], ["Zr", 0.4381, 0.6866, 0.8822], ["O", 0.6662, 0.1538, 0.9169], ["Zr", 0.489, 0.8191, 0.684], ["Be", 0.1174, 0.2763, 0.8994], ["O", 0.0334, 0.0947, 0.9624], ["O", 0.979, 0.5185, 0.6581], ["O", 0.4922, 0.4781, 0.6597], ["O", 0.3162, 0.1237, 0.6618], ["O", 0.845, 0.7183, 0.9602], ["Be", 0.163, 0.3503, 0.6919], ["O", 0.5784, 0.0182, 0.8337], ["O", 0.7871, 0.2577, 0.7232], ["O", 0.7823, 0.2025, 0.7881], ["O", 0.1401, 0.525, 0.7576], ["Be", 0.1573, 0.6669, 0.7489], ["Zr", 0.7217, 0.4032, 0.7444], ["O", 0.5725, 0.7102, 0.7072], ["O", 0.1019, 0.7072, 0.7213], ["O", 0.63, 0.3849, 0.8212], ["O", 0.37, 0.6654, 0.9607], ["O", 0.3653, 0.6469, 0.6596], ["O", 0.3064, 0.7924, 0.8245], ["O", 0.9831, 0.8413, 0.707], ["O", 0.1462, 0.3131, 0.8667], ["O", 0.5274, 0.9731, 0.7778], ["Zr", 0.8148, 0.8457, 0.8871], ["O", 0.0846, 0.9555, 0.8577], ["O", 0.1724, 0.8361, 0.6605], ["O", 0.2389, 0.3692, 0.9615], ["O", 0.6686, 0.8789, 0.66], ["Zr", 0.8202, 0.5557, 0.8196], ["Zr", 0.372, 0.2102, 0.9018], ["Zr", 0.3807, 0.9977, 0.7523], ["Zr", 0.594, 0.841, 0.7558], ["O", 0.1301, 0.8539, 0.9588], ["O", 0.2328, 0.8064, 0.7687], ["Be", 0.9821, 0.7827, 0.9422], ["Zr", 0.8001, 0.8279, 0.6962], ["Zr", 0.8346, 0.3457, 0.6824], ["O", 0.8694, 0.6723, 0.8573], ["O", 0.2128, 0.4985, 0.8064], ["O", 0.6299, 0.8702, 0.8868], ["O", 0.6908, 0.3516, 0.9586], ["Be", 0.8165, 0.0385, 0.6689], ["O", 0.5726, 0.5293, 0.9597], ["O", 0.8128, 0.9154, 0.8432], ["O", 0.765, 0.8215, 0.743], ["O", 0.324, 0.0069, 0.708], ["O", 0.5294, 0.9584, 0.9599], ["O", 0.3148, 0.3903, 0.7638], ["O", 0.3177, 0.468, 0.7041], ["Be", 0.3255, 0.5173, 0.946], ["O", 0.382, 0.3089, 0.8636], ["O", 0.4396, 0.6504, 0.7632], ["Be", 0.1951, 0.787, 0.803], ["Zr", 0.9998, 0.6867, 0.6829], ["O", 0.9128, 0.49, 0.8936], ["Be", 0.6355, 0.1372, 0.7763], ["O", 0.5659, 0.2048, 0.7574], ["Be", 0.4421, 0.9435, 0.8139], ["O", 0.2015, 0.2215, 0.9146], ["Be", 0.5129, 0.8069, 0.9571], ["O", 0.6629, 0.5494, 0.7501], ["Be", 0.606, 0.4141, 0.9469], ["Be", 0.6631, 0.077, 0.9451], ["O", 0.4889, 0.3475, 0.7084], ["Be", 0.2521, 0.2982, 0.8491], ["O", 0.1235, 0.1994, 0.7109], ["Be", 0.249, 0.7527, 0.8611], ["O", 0.0219, 0.3528, 0.6971], ["Zr", 0.1758, 0.1893, 0.7773], ["O", 0.9842, 0.26, 0.8239], ["O", 0.5382, 0.3852, 0.9165], ["O", 0.3025, 0.146, 0.9577], ["Be", 0.5533, 0.394, 0.6754], ["O", 0.952, 0.7637, 0.7611], ["O", 0.7101, 0.9078, 0.7937], ["Zr", 0.8615, 0.3564, 0.928], ["O", 0.6711, 0.6744, 0.9119], ["Zr", 0.9398, 0.1971, 0.7258], ["Zr", 0.4537, 0.2164, 0.8326], ["Zr", 0.9946, 0.3953, 0.7914], ["Be", 0.9097, 0.0759, 0.9426], ["Be", 0.0357, 0.7958, 0.8471], ["O", 0.0445, 0.9924, 0.7979], ["O", 0.0039, 0.3144, 0.9085], ["Zr", 0.4663, 0.5158, 0.734], ["Be", 0.1244, 0.8931, 0.8893], ["O", 0.2484, 0.9982, 0.9099], ["O", 0.8302, 0.6942, 0.6628], ["O", 0.6522, 0.806, 0.961], ["O", 0.2656, 0.1126, 0.7503], ["Zr", 0.0053, 0.3835, 0.8636], ["Be", 0.3186, 0.9769, 0.6727], ["O", 0.8597, 0.4771, 0.7766], ["O", 0.8868, 0.0001, 0.9133], ["Be", 0.3565, 0.4943, 0.6697]]}, "structure_after_r2scan": {"lattice_angstrom": [[9.567, 5.524, 0.0], [-9.567, 5.524, 0.0], [0.0, 0.0, 45.224]], "sites_fractional": [["Ga", 0.9968, 0.5021, 0.618], ["Ga", 0.1651, 0.8338, 0.6197], ["Ga", 0.9884, 0.9966, 0.6232], ["Ga", 0.1653, 0.3321, 0.62], ["Ga", 0.3321, 0.6612, 0.62], ["Ga", 0.3249, 0.1616, 0.6215], ["Ga", 0.4969, 0.4965, 0.6195], ["Ga", 0.6633, 0.8365, 0.6191], ["Ga", 0.4922, 0.9964, 0.6206], ["Ga", 0.6587, 0.3321, 0.6203], ["Ga", 0.8268, 0.668, 0.6219], ["Ga", 0.8275, 0.1673, 0.6177], ["N", 0.1673, 0.6668, 0.6063], ["N", 0.3293, 0.9993, 0.6057], ["N", 0.1581, 0.1603, 0.6074], ["N", 0.3321, 0.4978, 0.6049], ["N", 0.4951, 0.832, 0.6059], ["N", 0.4918, 0.3276, 0.6061], ["N", 0.6627, 0.6679, 0.6068], ["N", 0.8284, 0.001, 0.6049], ["N", 0.6581, 0.1652, 0.6062], ["N", 0.8265, 0.501, 0.6062], ["N", 0.9957, 0.8331, 0.6074], ["N", 0.9982, 0.3346, 0.6061], ["Ga", 0.1677, 0.6673, 0.5629], ["Ga", 0.3332, 0.0004, 0.563], ["Ga", 0.1653, 0.1651, 0.5639], ["Ga", 0.3334, 0.4999, 0.5626], ["Ga", 0.4994, 0.8334, 0.563], ["Ga", 0.4985, 0.332, 0.5631], ["Ga", 0.6665, 0.6669, 0.5633], ["Ga", 0.8335, 1.0, 0.5625], ["Ga", 0.6647, 0.1663, 0.563], ["Ga", 0.8318, 0.5005, 0.5631], ["Ga", 0.9992, 0.8338, 0.5638], ["Ga", 0.0006, 0.3336, 0.5628], ["N", 0.0, 0.5, 0.5488], ["N", 0.1667, 0.8333, 0.5488], ["N", 0.0, 0.0, 0.5488], ["N", 0.1667, 0.3333, 0.5488], ["N", 0.3333, 0.6667, 0.5488], ["N", 0.3333, 0.1667, 0.5488], ["N", 0.5, 0.5, 0.5488], ["N", 0.6667, 0.8333, 0.5488], ["N", 0.5, 0.0, 0.5488], ["N", 0.6667, 0.3333, 0.5488], ["N", 0.8333, 0.6667, 0.5488], ["N", 0.8333, 0.1667, 0.5488], ["Ga", 0.0, 0.5, 0.5056], ["Ga", 0.1667, 0.8333, 0.5056], ["Ga", 0.0, 0.0, 0.5056], ["Ga", 0.1667, 0.3333, 0.5056], ["Ga", 0.3333, 0.6667, 0.5056], ["Ga", 0.3333, 0.1667, 0.5056], ["Ga", 0.5, 0.5, 0.5056], ["Ga", 0.6667, 0.8333, 0.5056], ["Ga", 0.5, 0.0, 0.5056], ["Ga", 0.6667, 0.3333, 0.5056], ["Ga", 0.8333, 0.6667, 0.5056], ["Ga", 0.8333, 0.1667, 0.5056], ["N", 0.1667, 0.6667, 0.4914], ["N", 0.3333, 1.0, 0.4914], ["N", 0.1667, 0.1667, 0.4914], ["N", 0.3333, 0.5, 0.4914], ["N", 0.5, 0.8333, 0.4914], ["N", 0.5, 0.3333, 0.4914], ["N", 0.6667, 0.6667, 0.4914], ["N", 0.8333, 1.0, 0.4914], ["N", 0.6667, 0.1667, 0.4914], ["N", 0.8333, 0.5, 0.4914], ["N", 0.0, 0.8333, 0.4914], ["N", 1.0, 0.3333, 0.4914], ["Ga", 0.1667, 0.6667, 0.4481], ["Ga", 0.3333, 1.0, 0.4481], ["Ga", 0.1667, 0.1667, 0.4481], ["Ga", 0.3333, 0.5, 0.4481], ["Ga", 0.5, 0.8333, 0.4481], ["Ga", 0.5, 0.3333, 0.4481], ["Ga", 0.6667, 0.6667, 0.4481], ["Ga", 0.8333, 1.0, 0.4481], ["Ga", 0.6667, 0.1667, 0.4481], ["Ga", 0.8333, 0.5, 0.4481], ["Ga", 0.0, 0.8333, 0.4481], ["Ga", 1.0, 0.3333, 0.4481], ["N", 0.0, 0.5, 0.434], ["N", 0.1667, 0.8333, 0.434], ["N", 0.0, 0.0, 0.434], ["N", 0.1667, 0.3333, 0.434], ["N", 0.3333, 0.6667, 0.434], ["N", 0.3333, 0.1667, 0.434], ["N", 0.5, 0.5, 0.434], ["N", 0.6667, 0.8333, 0.434], ["N", 0.5, 0.0, 0.434], ["N", 0.6667, 0.3333, 0.434], ["N", 0.8333, 0.6667, 0.434], ["N", 0.8333, 0.1667, 0.434], ["Ga", 0.0, 0.5, 0.3907], ["Ga", 0.1667, 0.8333, 0.3907], ["Ga", 0.0, 0.0, 0.3907], ["Ga", 0.1667, 0.3333, 0.3907], ["Ga", 0.3333, 0.6667, 0.3907], ["Ga", 0.3333, 0.1667, 0.3907], ["Ga", 0.5, 0.5, 0.3907], ["Ga", 0.6667, 0.8333, 0.3907], ["Ga", 0.5, 0.0, 0.3907], ["Ga", 0.6667, 0.3333, 0.3907], ["Ga", 0.8333, 0.6667, 0.3907], ["Ga", 0.8333, 0.1667, 0.3907], ["N", 0.1667, 0.6667, 0.3765], ["N", 0.3333, 1.0, 0.3765], ["N", 0.1667, 0.1667, 0.3765], ["N", 0.3333, 0.5, 0.3765], ["N", 0.5, 0.8333, 0.3765], ["N", 0.5, 0.3333, 0.3765], ["N", 0.6667, 0.6667, 0.3765], ["N", 0.8333, 1.0, 0.3765], ["N", 0.6667, 0.1667, 0.3765], ["N", 0.8333, 0.5, 0.3765], ["N", 0.0, 0.8333, 0.3765], ["N", 1.0, 0.3333, 0.3765], ["H", 0.3333, 1.0, 0.354], ["H", 0.1667, 0.1667, 0.354], ["H", 0.3333, 0.5, 0.354], ["H", 0.5, 0.8333, 0.354], ["H", 0.6667, 0.6667, 0.354], ["H", 0.6667, 0.1667, 0.354], ["H", 0.8333, 0.5, 0.354], ["H", 0.0, 0.8333, 0.354], ["H", 1.0, 0.3333, 0.354], ["Ga", 0.0008, 0.4979, 0.9988], ["Ga", 0.1633, 0.8339, 0.9992], ["Ga", 0.0085, 0.0113, 0.0001], ["Ga", 0.1775, 0.3384, 0.0007], ["Ga", 0.3357, 0.6647, 0.0015], ["Ga", 0.3362, 0.1656, 0.9992], ["Ga", 0.509, 0.5039, 0.0003], ["Ga", 0.672, 0.8307, 0.0021], ["Ga", 0.5053, 0.995, 0.0002], ["Ga", 0.6756, 0.337, 0.9999], ["Ga", 0.839, 0.6737, 0.0007], ["Ga", 0.8386, 0.1649, 0.9995], ["N", 0.1676, 0.6677, 0.0127], ["N", 0.3377, 0.9978, 0.0124], ["N", 0.1764, 0.1717, 0.0154], ["N", 0.3427, 0.5036, 0.0155], ["N", 0.5032, 0.831, 0.0156], ["N", 0.5039, 0.332, 0.013], ["N", 0.672, 0.6666, 0.016], ["N", 0.8367, 0.0001, 0.0145], ["N", 0.6711, 0.1668, 0.0132], ["N", 0.8391, 0.5054, 0.0142], ["N", 0.0042, 0.8417, 0.0148], ["N", 0.0051, 0.3324, 0.0134], ["Ga", 0.1663, 0.6668, 0.0567], ["Ga", 0.3338, 0.9997, 0.0566], ["Ga", 0.168, 0.1673, 0.0577], ["Ga", 0.3349, 0.5004, 0.0579], ["Ga", 0.5003, 0.8329, 0.058], ["Ga", 0.5, 0.333, 0.0567], ["Ga", 0.6673, 0.6664, 0.0582], ["Ga", 0.8341, 0.0001, 0.0575], ["Ga", 0.6673, 0.1667, 0.0569], ["Ga", 0.8342, 0.5012, 0.0572], ["Ga", 0.0002, 0.8347, 0.0574], ["Ga", 0.0007, 0.3331, 0.0569], ["N", 0.0, 0.5, 0.0716], ["N", 0.1667, 0.8333, 0.0716], ["N", 0.0, 0.0, 0.0716], ["N", 0.1667, 0.3333, 0.0716], ["N", 0.3333, 0.6667, 0.0716], ["N", 0.3333, 0.1667, 0.0716], ["N", 0.5, 0.5, 0.0716], ["N", 0.6667, 0.8333, 0.0716], ["N", 0.5, 0.0, 0.0716], ["N", 0.6667, 0.3333, 0.0716], ["N", 0.8333, 0.6667, 0.0716], ["N", 0.8333, 0.1667, 0.0716], ["Ga", 0.0, 0.5, 0.1149], ["Ga", 0.1667, 0.8333, 0.1149], ["Ga", 0.0, 0.0, 0.1149], ["Ga", 0.1667, 0.3333, 0.1149], ["Ga", 0.3333, 0.6667, 0.1149], ["Ga", 0.3333, 0.1667, 0.1149], ["Ga", 0.5, 0.5, 0.1149], ["Ga", 0.6667, 0.8333, 0.1149], ["Ga", 0.5, 0.0, 0.1149], ["Ga", 0.6667, 0.3333, 0.1149], ["Ga", 0.8333, 0.6667, 0.1149], ["Ga", 0.8333, 0.1667, 0.1149], ["N", 0.1667, 0.6667, 0.129], ["N", 0.3333, 1.0, 0.129], ["N", 0.1667, 0.1667, 0.129], ["N", 0.3333, 0.5, 0.129], ["N", 0.5, 0.8333, 0.129], ["N", 0.5, 0.3333, 0.129], ["N", 0.6667, 0.6667, 0.129], ["N", 0.8333, 1.0, 0.129], ["N", 0.6667, 0.1667, 0.129], ["N", 0.8333, 0.5, 0.129], ["N", 0.0, 0.8333, 0.129], ["N", 1.0, 0.3333, 0.129], ["Ga", 0.1667, 0.6667, 0.1723], ["Ga", 0.3333, 1.0, 0.1723], ["Ga", 0.1667, 0.1667, 0.1723], ["Ga", 0.3333, 0.5, 0.1723], ["Ga", 0.5, 0.8333, 0.1723], ["Ga", 0.5, 0.3333, 0.1723], ["Ga", 0.6667, 0.6667, 0.1723], ["Ga", 0.8333, 1.0, 0.1723], ["Ga", 0.6667, 0.1667, 0.1723], ["Ga", 0.8333, 0.5, 0.1723], ["Ga", 0.0, 0.8333, 0.1723], ["Ga", 1.0, 0.3333, 0.1723], ["N", 0.0, 0.5, 0.1864], ["N", 0.1667, 0.8333, 0.1864], ["N", 0.0, 0.0, 0.1864], ["N", 0.1667, 0.3333, 0.1864], ["N", 0.3333, 0.6667, 0.1864], ["N", 0.3333, 0.1667, 0.1864], ["N", 0.5, 0.5, 0.1864], ["N", 0.6667, 0.8333, 0.1864], ["N", 0.5, 0.0, 0.1864], ["N", 0.6667, 0.3333, 0.1864], ["N", 0.8333, 0.6667, 0.1864], ["N", 0.8333, 0.1667, 0.1864], ["Ga", 0.0, 0.5, 0.2297], ["Ga", 0.1667, 0.8333, 0.2297], ["Ga", 0.0, 0.0, 0.2297], ["Ga", 0.1667, 0.3333, 0.2297], ["Ga", 0.3333, 0.6667, 0.2297], ["Ga", 0.3333, 0.1667, 0.2297], ["Ga", 0.5, 0.5, 0.2297], ["Ga", 0.6667, 0.8333, 0.2297], ["Ga", 0.5, 0.0, 0.2297], ["Ga", 0.6667, 0.3333, 0.2297], ["Ga", 0.8333, 0.6667, 0.2297], ["Ga", 0.8333, 0.1667, 0.2297], ["N", 0.1667, 0.6667, 0.2439], ["N", 0.3333, 1.0, 0.2439], ["N", 0.1667, 0.1667, 0.2439], ["N", 0.3333, 0.5, 0.2439], ["N", 0.5, 0.8333, 0.2439], ["N", 0.5, 0.3333, 0.2439], ["N", 0.6667, 0.6667, 0.2439], ["N", 0.8333, 1.0, 0.2439], ["N", 0.6667, 0.1667, 0.2439], ["N", 0.8333, 0.5, 0.2439], ["N", 0.0, 0.8333, 0.2439], ["N", 1.0, 0.3333, 0.2439], ["H", 0.3333, 1.0, 0.2664], ["H", 0.1667, 0.1667, 0.2664], ["H", 0.3333, 0.5, 0.2664], ["H", 0.5, 0.8333, 0.2664], ["H", 0.6667, 0.6667, 0.2664], ["H", 0.6667, 0.1667, 0.2664], ["H", 0.8333, 0.5, 0.2664], ["H", 0.0, 0.8333, 0.2664], ["H", 1.0, 0.3333, 0.2664], ["Be", 0.7869, 0.7075, 0.763], ["Zr", 0.7849, 0.076, 0.8249], ["Be", 0.1882, 0.2067, 0.9495], ["O", 0.2171, 0.585, 0.8624], ["Be", 0.7585, 0.8234, 0.8147], ["O", 0.4497, 0.9569, 0.661], ["O", 0.8309, 0.4992, 0.7068], ["O", 0.2345, 0.1949, 0.8222], ["O", 0.0457, 0.7569, 0.8138], ["O", 0.8169, 0.1372, 0.9579], ["O", 0.9806, 0.4722, 0.9592], ["O", 0.9288, 0.9879, 0.6617], ["O", 0.2118, 0.3556, 0.6586], ["Be", 0.1072, 0.0311, 0.8295], ["Be", 0.2759, 0.5186, 0.7753], ["Be", 0.9575, 0.6453, 0.8857], ["Be", 0.9771, 0.823, 0.7925], ["O", 0.9485, 0.4683, 0.8296], ["O", 0.8005, 0.0089, 0.7052], ["O", 0.3939, 0.5326, 0.9153], ["Zr", 0.5808, 0.0233, 0.8801], ["O", 0.1159, 0.7526, 0.8719], ["Be", 0.0299, 0.7853, 0.7349], ["O", 0.021, 0.2248, 0.7661], ["Be", 0.6948, 0.6909, 0.9486], ["O", 0.3888, 0.0618, 0.8039], ["O", 0.7899, 0.7136, 0.8009], ["O", 0.6553, 0.3409, 0.6616], ["Be", 0.2926, 0.5652, 0.8343], ["O", 0.4725, 0.1373, 0.8718], ["O", 0.3876, 0.8383, 0.8815], ["O", 0.9712, 0.7815, 0.9083], ["O", 0.7953, 0.1782, 0.8644], ["O", 0.4468, 0.6158, 0.8436], ["Be", 0.5318, 0.524, 0.9189], ["Be", 0.2261, 0.9883, 0.9437], ["Zr", 0.2938, 0.1748, 0.7052], ["O", 0.8114, 0.1665, 0.6586], ["O", 0.4762, 0.8873, 0.7251], ["Zr", 0.4321, 0.6789, 0.8821], ["O", 0.6643, 0.1474, 0.9173], ["Zr", 0.4883, 0.8171, 0.6846], ["Be", 0.1165, 0.274, 0.9], ["O", 0.0324, 0.0903, 0.9624], ["O", 0.9806, 0.5163, 0.6586], ["O", 0.4935, 0.4758, 0.6602], ["O", 0.318, 0.1241, 0.6621], ["O", 0.843, 0.7134, 0.9607], ["Be", 0.1609, 0.3417, 0.6916], ["O", 0.5777, 0.0162, 0.8345], ["O", 0.7887, 0.2534, 0.7234], ["O", 0.7797, 0.1946, 0.7885], ["O", 0.1419, 0.5271, 0.7603], ["Be", 0.1569, 0.6667, 0.7502], ["Zr", 0.7203, 0.3985, 0.7443], ["O", 0.5686, 0.7053, 0.7079], ["O", 0.0999, 0.7016, 0.722], ["O", 0.6321, 0.3828, 0.8224], ["O", 0.3689, 0.6616, 0.961], ["O", 0.3638, 0.6433, 0.6605], ["O", 0.306, 0.8078, 0.8253], ["O", 0.9779, 0.8332, 0.708], ["O", 0.1442, 0.3101, 0.8672], ["O", 0.5254, 0.9696, 0.7782], ["Zr", 0.8127, 0.8388, 0.8876], ["O", 0.082, 0.9483, 0.8581], ["O", 0.1719, 0.8352, 0.6609], ["O", 0.2378, 0.3656, 0.9617], ["O", 0.6672, 0.8745, 0.6603], ["Zr", 0.8215, 0.5515, 0.8197], ["Zr", 0.3695, 0.2035, 0.9027], ["Zr", 0.381, 0.9977, 0.7523], ["Zr", 0.5909, 0.8365, 0.7566], ["O", 0.127, 0.8499, 0.9593], ["O", 0.2304, 0.8085, 0.7691], ["Be", 0.9794, 0.7767, 0.9425], ["Zr", 0.797, 0.8215, 0.6967], ["Zr", 0.8365, 0.3425, 0.6828], ["O", 0.8684, 0.6655, 0.8577], ["O", 0.2126, 0.4777, 0.8075], ["O", 0.6247, 0.8606, 0.8874], ["O", 0.6873, 0.3459, 0.959], ["Be", 0.8139, 0.0313, 0.669], ["O", 0.5706, 0.5243, 0.9605], ["O", 0.8099, 0.9084, 0.8439], ["O", 0.7618, 0.8159, 0.7439], ["O", 0.3225, 0.0057, 0.7082], ["O", 0.5286, 0.9545, 0.9603], ["O", 0.316, 0.3853, 0.764], ["O", 0.3164, 0.4548, 0.7044], ["Be", 0.3252, 0.5135, 0.9463], ["O", 0.3772, 0.3027, 0.8648], ["O", 0.4368, 0.6455, 0.7639], ["Be", 0.1941, 0.7889, 0.8034], ["Zr", 0.0004, 0.684, 0.6834], ["O", 0.9099, 0.483, 0.8938], ["Be", 0.6334, 0.1328, 0.7766], ["O", 0.5676, 0.2007, 0.7568], ["Be", 0.4414, 0.9472, 0.8141], ["O", 0.1991, 0.2172, 0.9149], ["Be", 0.5115, 0.8028, 0.957], ["O", 0.6613, 0.5446, 0.7512], ["Be", 0.6027, 0.4093, 0.9475], ["Be", 0.6622, 0.0721, 0.9453], ["O", 0.4949, 0.3462, 0.709], ["Be", 0.2477, 0.2896, 0.8499], ["O", 0.1193, 0.1901, 0.71], ["Be", 0.2501, 0.7509, 0.8595], ["O", 0.0229, 0.3488, 0.6975], ["Zr", 0.1747, 0.1852, 0.7783], ["O", 0.9799, 0.2495, 0.8242], ["O", 0.5349, 0.3799, 0.9172], ["O", 0.3006, 0.1418, 0.958], ["Be", 0.5564, 0.3924, 0.6759], ["O", 0.9478, 0.7548, 0.7618], ["O", 0.7041, 0.8997, 0.7949], ["Zr", 0.8591, 0.3513, 0.9283], ["O", 0.6716, 0.6668, 0.9127], ["Zr", 0.9385, 0.1898, 0.7255], ["Zr", 0.4548, 0.2166, 0.8336], ["Zr", 0.9917, 0.387, 0.7917], ["Be", 0.9087, 0.0718, 0.9427], ["Be", 0.0339, 0.7891, 0.8475], ["O", 0.0414, 0.9867, 0.7982], ["O", 0.0007, 0.3074, 0.9093], ["Zr", 0.4669, 0.512, 0.7346], ["Be", 0.1227, 0.8853, 0.8896], ["O", 0.2452, 0.9921, 0.9104], ["O", 0.8288, 0.6891, 0.6633], ["O", 0.6498, 0.8007, 0.9614], ["O", 0.2659, 0.1123, 0.7506], ["Zr", 0.9938, 0.3673, 0.8636], ["Be", 0.3189, 0.9769, 0.673], ["O", 0.8568, 0.468, 0.7768], ["O", 0.8828, 0.9929, 0.9138], ["Be", 0.3566, 0.4895, 0.6702]]}, "definitions": "The barrier for holes is the channel's valence edge less the insulator's, and that for electrons is the insulator's conduction edge less the channel's. By our own rule, the glass's valence edge passes over one filled level for every 20 anions, which in oxides usually puts it 0.2 to 0.7 eV under the highest, and with nitrogen can put it further. Its conduction edge passes over up to as many empty levels that are spread over fewer than ten atoms.", "run_times": ["r²SCAN and HSE06 on the channel's crystal (4 atoms): 11 s on 16 vCPUs (Intel Xeon).", "melt, quench and vibrations of the glass with PET-MAD, 6 runs (120 atoms): 2,564 to 3,360 s each on 4 vCPUs (AMD EPYC).", "r²SCAN relaxation of the glass in the DFT code, 6 runs (120 atoms): 174 to 343 s each on 16 vCPUs (AMD EPYC, Intel Xeon).", "levels of the glass in the DFT code, once with HSE06 and twice with dielectric-dependent PBE0, 6 runs (120 atoms): 174 to 747 s each on 16 vCPUs (AMD EPYC, Intel Xeon).", "melt and quench of the insulator on the channel with PET-MAD, 10 runs (304 atoms): 1,406 to 2,972 s each on 16 vCPUs (AMD EPYC).", "r²SCAN relaxation of the stack in the DFT code, 10 runs (394 atoms): 328 to 767 s each on 16 vCPUs (AMD EPYC, Intel Xeon)."]}